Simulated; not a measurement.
{"formula": "Y2SnSi", "space_group": "Amm2", "property": "Bader charges", "method": {"name": "r²SCAN, with Bader's analysis of the density", "program": "our DFT code", "known_error": "In our tests on over 100 crystals, our DFT code's and VASP's mean charges of an element differed by 0.01 e in the median, and by about 0.3 e at most, in perchlorates, where our DFT code's match a calculation with all the electrons."}, "notes": ["A Bader charge is not an oxidation state: in a salt it's usually smaller, and in an alloy it also counts how the atoms share the space.", "Our own script averages the atoms' charges, and gives any maximum of the density on a bond between two like atoms of a non-metal or metalloid to those atoms.", "Electrons between the atoms, as in an electride, count as an atom's unless the density has a maximum there.", "The values leave out spin–orbit coupling."], "structure": {"cell": {"a": 4.056, "b": 4.415, "c": 11.024}, "sites": [["Y", "2a", 0, 0, 0], ["Y", "2b", 0.5, 0, 0.2797], ["Sn", "2a", 0, 0, 0.7173], ["Si", "2b", 0.5, 0, 0.5465]], "relaxed_in": "r²SCAN", "starting_structure": "a calculated one from the Open Quantum Materials Database"}, "values": {"mean_charges_e": {"Y": 1.53, "Sn": -1.45, "Si": -1.61}, "mean_basin_volumes_Å3": {"Y": 17.5, "Sn": 33.4, "Si": 30.3}}, "ground_state": {"method": "r²SCAN", "program": "our DFT code", "energy_above_hull_meV_per_atom": 60, "magnetic_order": "none"}, "run_times": {"this_property": ["Our DFT code, r²SCAN single point with Bader charges (4 atoms, 2,048 k-points): 45 s on 4 vCPUs (Intel Xeon)."]}}